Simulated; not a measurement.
{"molecule": "Al(C5Me5)", "what": "How (pentamethylcyclopentadienyl)aluminium ionises, takes up an electron and breaks into ions, in the gas", "formula": "C10H15Al", "ligands": {"C5Me5": "pentamethylcyclopentadienyl"}, "about": "Each species is calculated as one molecule in vacuum, in its lowest form found. Molecules are chosen to fill series, and some have never been made.", "series": ["The ions of M(C5Me5), in the gas", "The ions of AlX, in the gas", "The ions of Al(C5Me5)Meₙ, in the gas", "Ions by the loss of C5Me5 from M(C5Me5), in the gas", "Ions by the loss of X from AlX, in the gas", "Ions by the loss of C5Me5 from Al(C5Me5)Meₙ, in the gas"], "method": {"program": "PySCF 2.15.1, with density fitting. Our own code converges most of its orbitals, by direct minimisation, moves the atoms, and does some of its sums in a faster order.", "structures": "Relaxed in ωB97X-D3(BJ) and def2-TZVP (def2-SVP on C and H past 12 atoms), with core potentials beyond Kr, and with diffuse s and p functions for an anion. Differences of its forces gave the harmonic vibrations. Hirshfeld's charges and spins rest on spherical, spin-restricted Hartree–Fock atoms in their ground configurations, with fractional fillings.", "search": "A neutral's shapes, conformers and spins were searched with the learned potential OrbMol-v2, and then with DFT. Each ion was relaxed in its likely spins, first in def2-SVP, from the neutral's structure, from forms that the potential proposed and, with up to 8 atoms, from stretched and bent ones. It's the lowest form that any start reached, even if its bonds changed. Other isomers weren't searched for, and may lie lower.", "energies": "Differences of single points on those structures, with all electrons and scalar relativity (X2C), in x2c-TZVPPall with diffuse s, p and d functions (on H, x2c-TZVPall with a diffuse s). Each electronic state is the lowest found in ωB97X-D3(BJ), and the other methods start from it. Open shells are unrestricted, and so is a singlet where that was found to lower it. The main method is ωB97M-V, whose VV10 term is added after convergence, and B2GP-PLYP is a double hybrid. Each species has the spin that is lowest in ωB97M-V, unless all three other functionals put another lower. PBE0, and r²SCAN more so, tend to spread a hole or an extra electron too widely, which makes such ions too stable. An anion counts only if it holds its electron, in ωB97M-V and at its own structure, since the energy of one that doesn't depends on the basis.", "shared_terms": "Every method's value includes the same spin–orbit shift, from two-component X2C with Boettger's screening, in a split-valence basis, with 30% exact and 70% non-collinear Slater exchange, whose spin part is scaled where a transition metal's spin would otherwise change. In tests that scaling itself lowered a state by up to 0.14 eV (2% of an ionisation energy), and which states had it isn't recorded. The shift can also miss much of a degenerate level's lowering, which matters most in small radicals of heavy metals. Adiabatic values and thresholds are for 0 K, with the same unscaled zero-point energies. Vertical ones have none. An affinity is positive where the anion lies below the neutral.", "neutrals_whose_search_was_refined_in_PBE0-D3(BJ)_in_dft": ["C5Me5"]}, "checks_against_measurements": ["On 58 measured vertical ionisation energies of main-group molecules (all closed-shell, and mostly halides, hydrides and organics), ωB97M-V is off by a mean of 0.14 eV (1.3%), which passes the limit of 3% that was set beforehand, as do its trends. It had no case like this one, so this counts as unchecked.", "On 34 measured adiabatic ionisation energies of main-group molecules (mostly small hydrides, halides and alkyls, and none of Ga, In, Sn or Zn), ωB97M-V is off by a mean of 0.16 eV (1.6%), which passes the limit of 3% that was set beforehand, as do its trends. It had no case like this one, so this counts as unchecked.", "On 16 measured thresholds of dissociative ionisation (of halomethanes, three hydrides and three carbonyls), ωB97M-V is off by a mean of 0.25 eV (2.1%), which passes the limit of 3% that was set beforehand, as do its trends. It had no case like this one, so this counts as unchecked.", "Vertical affinities and the other thresholds have no check of their own."], "check_of_the_search": "120 of these molecules, of up to 25 atoms, were drawn at random and calculated again from other starts, with twice the search. Of 63 main-group ones, 59 kept their ionisation energies and adiabatic affinity within 0.05 eV (about 0.5% of an ionisation energy), and in 1 a value changed by over 0.2 eV or only one search found the ion. Of 57 with a transition metal, 54 kept their ionisation energies and adiabatic affinity within 0.05 eV (about 0.5% of an ionisation energy), and in none a value changed by over 0.2 eV or only one search found the ion.", "check_in_a_second_code": "Psi4 1.11 repeated ωB97M-V's single points for 56 small molecules drawn at random, from its own first guess and with no search for the electronic state. Of 99 adiabatic ionisation energies and affinities, 88 agree within 0.02 eV (about 0.2% of an ionisation energy, or 1% of an affinity), and 9 differ by over 0.1 eV. In 8 of those Psi4's total energies are the higher, as they would be if it stopped in a higher state. The median difference is 0.3 meV. ", "ionisation": {"vertical_ionisation_energy": {"eV": {"ωB97M-V": 7.44, "PBE0-D3(BJ)": 7.23, "r²SCAN-D4": 7.11, "B2GP-PLYP-D3(BJ)": 7.31}, "agreement": "They agree on its sign, and span 0.33 eV (4% of ωB97M-V's).", "of_which_eV": {"spin–orbit": 0.0}}, "adiabatic_ionisation_energy": {"eV": {"ωB97M-V": 7.13, "PBE0-D3(BJ)": 6.89, "r²SCAN-D4": 6.78, "B2GP-PLYP-D3(BJ)": 7.0}, "agreement": "They agree on its sign, and span 0.35 eV (5% of ωB97M-V's).", "of_which_eV": {"zero-point": 0.03, "spin–orbit": 0.0}}, "the_ion's_relaxation_from_the_neutral's_structure_in_ωB97M-V_eV": -0.34, "the_orbital_that_is_emptied_in_ωB97M-V": {"percent_on": {"Al 3s": 70, "Al 3p": 18, "C 2p": 9}, "rms_radius_Å": 1.8, "without_that_electron_it_is_a": "doublet"}}, "attachment": {"notes": ["At the neutral's structure, Al(C5Me5)⁻ isn't bound in these calculations, so no vertical affinity is given.", "The lowest form found of Al(C5Me5)⁻ doesn't hold its electron in ωB97M-V."]}, "breaking": {"a_threshold_is": "The least energy that an electron has to bring, for two parts at rest in their lowest forms. An ion can appear later than that, since no barrier or rate of breaking is calculated, and attachment happens only at the molecule's resonances, which aren't calculated either. A negative threshold means that the step gives out energy. To break a bond into neutrals or an ion pair, an electron usually has to excite the molecule first, which can take several eV more than the energy given. Only the breaks that are listed were calculated, and another, such as one within a ligand or the loss of H2 or HX, may need less.", "breaks": [{"parts": [{"species": "Al", "name": "aluminium atom", "spins": {"Al": "doublet", "Al⁺": "singlet", "Al⁻": "triplet"}, "in_ωB97M-V_eV": {"adiabatic ionisation energy": 5.66, "adiabatic electron affinity": 0.32}}, {"species": "C5Me5", "name": "pentamethylcyclopentadienyl radical", "spins": {"C5Me5": "doublet", "C5Me5⁺": "triplet", "C5Me5⁻": "singlet"}, "in_ωB97M-V_eV": {"adiabatic ionisation energy": 6.84, "adiabatic electron affinity": 1.26}}], "thresholds": [{"bond dissociation energy at 0 K": "Al(C5Me5) → Al + C5Me5", "eV": {"ωB97M-V": 3.89, "PBE0-D3(BJ)": 3.74, "r²SCAN-D4": 3.65, "B2GP-PLYP-D3(BJ)": 3.85}, "agreement": "They agree on its sign, and span 0.24 eV (6% of ωB97M-V's).", "of_which_eV": {"zero-point": -0.13, "spin–orbit": -0.01}}, {"dissociative ionisation": "e⁻ + Al(C5Me5) → Al⁺ + C5Me5 + 2 e⁻", "eV": {"ωB97M-V": 9.55, "PBE0-D3(BJ)": 9.82, "r²SCAN-D4": 9.81, "B2GP-PLYP-D3(BJ)": 9.73}, "agreement": "They agree on its sign, and span 0.27 eV (3% of ωB97M-V's).", "of_which_eV": {"zero-point": -0.13, "spin–orbit": 0.0}, "dissociation_energy_of_Al(C5Me5)⁺_into_these_in_ωB97M-V_eV": 2.42}, {"dissociative ionisation": "e⁻ + Al(C5Me5) → Al + C5Me5⁺ + 2 e⁻", "eV": {"ωB97M-V": 10.73, "PBE0-D3(BJ)": 10.44, "r²SCAN-D4": 10.26, "B2GP-PLYP-D3(BJ)": 10.56}, "agreement": "They agree on its sign, and span 0.47 eV (4% of ωB97M-V's).", "of_which_eV": {"zero-point": -0.11, "spin–orbit": -0.01}, "dissociation_energy_of_Al(C5Me5)⁺_into_these_in_ωB97M-V_eV": 3.6}, {"dissociative attachment": "e⁻ + Al(C5Me5) → Al⁻ + C5Me5", "eV": {"ωB97M-V": 3.57, "PBE0-D3(BJ)": 3.23, "r²SCAN-D4": 3.07, "B2GP-PLYP-D3(BJ)": 3.55}, "agreement": "They agree on its sign, and span 0.50 eV (14% of ωB97M-V's).", "of_which_eV": {"zero-point": -0.13, "spin–orbit": 0.0}}, {"dissociative attachment": "e⁻ + Al(C5Me5) → Al + C5Me5⁻", "eV": {"ωB97M-V": 2.63, "PBE0-D3(BJ)": 2.54, "r²SCAN-D4": 2.5, "B2GP-PLYP-D3(BJ)": 2.53}, "agreement": "They agree on its sign, and span 0.13 eV (5% of ωB97M-V's).", "of_which_eV": {"zero-point": -0.17, "spin–orbit": -0.01}}, {"ion pair": "e⁻ + Al(C5Me5) → Al⁺ + C5Me5⁻ + e⁻", "eV": {"ωB97M-V": 8.29, "PBE0-D3(BJ)": 8.62, "r²SCAN-D4": 8.66, "B2GP-PLYP-D3(BJ)": 8.41}, "agreement": "They agree on its sign, and span 0.37 eV (4% of ωB97M-V's).", "of_which_eV": {"zero-point": -0.17, "spin–orbit": 0.0}}]}], "notes": ["In ωB97M-V the lowest dissociative ionisation here is e⁻ + Al(C5Me5) → Al⁺ + C5Me5 + 2 e⁻, at 9.55 eV. It's the lowest in the other methods too.", "In ωB97M-V the lowest dissociative attachment here is e⁻ + Al(C5Me5) → Al + C5Me5⁻, at 2.63 eV. It's the lowest in the other methods too."]}, "structures": [{"species": "Al(C5Me5)", "spin": "singlet", "spins_relaxed": ["singlet", "triplet"], "starts_relaxed": {"by the learned potential": 30, "by DFT": 2}, "in_ωB97X-D3(BJ)": {"parts": [{"part": "Al", "count": 1, "Hirshfeld_charge_e": 0.04}, {"part": "C5Me5", "count": 1, "distances_Å": {"Al–C": [2.29, 2.29, 2.29, 2.291, 2.291]}, "Hirshfeld_charge_e": -0.04}], "zero_point_energy_eV": 6.087, "atoms_Å": "Al 0.000 0.000 0.000; C -3.189 -0.424 0.973; C -1.935 0.385 1.163; C -0.898 0.117 2.104; C -0.866 -1.024 3.083; C 0.085 1.144 1.982; C 1.335 1.274 2.808; C -0.347 2.048 0.967; C 0.369 3.298 0.535; C -1.595 1.579 0.460; C -2.425 2.247 -0.601; H -3.555 -0.366 -0.062; H -3.024 -1.486 1.208; H -3.995 -0.060 1.632; H -1.352 -0.743 4.032; H -1.392 -1.907 2.692; H 0.165 -1.328 3.316; H 1.145 1.869 3.718; H 1.712 0.291 3.128; H 2.140 1.772 2.249; H 0.168 3.536 -0.519; H 0.047 4.164 1.138; H 1.458 3.201 0.651; H -1.800 2.800 -1.316; H -3.132 2.966 -0.152; H -3.016 1.516 -1.173"}}, {"species": "Al(C5Me5)⁺", "spin": "doublet", "⟨S²⟩_in_ωB97M-V": 0.75, "starts_relaxed": {"by the learned potential": 14, "by DFT": 3}, "in_ωB97X-D3(BJ)": {"parts": [{"part": "Al", "count": 1, "Hirshfeld_charge_e": 0.55, "Hirshfeld_spin": 0.85}, {"part": "C5Me5", "count": 1, "distances_Å": {"Al–C": [2.122, 2.123, 2.123, 2.123, 2.123]}, "Hirshfeld_charge_e": 0.45, "Hirshfeld_spin": 0.15}], "zero_point_energy_eV": 6.119, "atoms_Å": "Al 0.000 0.000 0.000; C -3.121 -0.517 0.856; C -1.847 0.266 1.011; C -0.800 -0.002 1.966; C -0.793 -1.112 2.979; C 0.193 1.036 1.842; C 1.416 1.196 2.702; C -0.241 1.947 0.811; C 0.450 3.220 0.411; C -1.502 1.470 0.298; C -2.353 2.161 -0.731; H -3.517 -0.455 -0.167; H -2.983 -1.577 1.108; H -3.887 -0.110 1.534; H -1.296 -0.774 3.898; H -1.327 -2.001 2.616; H 0.228 -1.412 3.251; H 1.164 1.798 3.589; H 1.797 0.229 3.055; H 2.226 1.713 2.170; H 0.243 3.488 -0.634; H 0.091 4.047 1.044; H 1.539 3.153 0.540; H -1.747 2.733 -1.447; H -3.032 2.868 -0.231; H -2.971 1.449 -1.295"}}], "run_times": ["search over shapes, conformers and spins, with the learned potential OrbMol-v2 (26 atoms): 67 s on 4 vCPUs (AMD EPYC).", "ωB97X-D3(BJ) relaxations of a neutral species, with its vibrations, and its single points in four functionals and with spin–orbit coupling, and its ions at that structure, its Hartree–Fock orbitals and its dipole in small fields, in PySCF (26 atoms): 1,276 s on 16 vCPUs (AMD EPYC).", "search over the ions' shapes, conformers and spins, with the learned potential OrbMol-v2, 2 runs (25 to 26 atoms): 54 to 185 s each on 4 vCPUs (AMD EPYC, Intel Xeon).", "ωB97X-D3(BJ) relaxations of a cation, with its vibrations, and its single points in four functionals and with spin–orbit coupling, in PySCF (26 atoms): 867 s on 16 vCPUs (AMD EPYC).", "ωB97X-D3(BJ) relaxations of an anion, in PySCF (26 atoms): 1,715 s on 16 vCPUs (AMD EPYC).", "ωB97X-D3(BJ) relaxations of a neutral species, with its vibrations, and its single points in four functionals and with spin–orbit coupling, and its ions at that structure, its Hartree–Fock orbitals and its dipole in small fields, in PySCF (1 atoms): 32 s on 4 vCPUs (AMD EPYC).", "ωB97X-D3(BJ) relaxations of a cation, with its vibrations, and its single points in four functionals and with spin–orbit coupling, in PySCF (1 atoms): 9 s on 4 vCPUs (AMD EPYC).", "ωB97X-D3(BJ) relaxations of an anion, with its vibrations, and its single points in four functionals and with spin–orbit coupling, in PySCF (1 atoms): 21 s on 4 vCPUs (AMD EPYC).", "ωB97X-D3(BJ) relaxations of a neutral species, with its vibrations, and its single points in four functionals and with spin–orbit coupling, and its ions at that structure, its Hartree–Fock orbitals and its dipole in small fields, in PySCF (25 atoms): 2,127 s on 8 vCPUs (AMD EPYC).", "ωB97X-D3(BJ) relaxations of a cation, with its vibrations, and its single points in four functionals and with spin–orbit coupling, in PySCF (25 atoms): 1,708 s on 8 vCPUs (AMD EPYC).", "ωB97X-D3(BJ) relaxations of an anion, with its vibrations, and its single points in four functionals and with spin–orbit coupling, in PySCF (25 atoms): 1,566 s on 8 vCPUs (AMD EPYC)."]}